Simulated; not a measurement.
{"formula": "Ba4AuO", "space_group": "I4_1/a", "property": "relaxed structure and formation energy", "method": {"name": "r²SCAN", "program": "dft", "known_error": "On alloys and other crystals with few anions or none in our tests, it missed measured formation enthalpies by 0.05 eV per atom and volumes by 1.5% on average. Its competing phases and elements may have used any of our builds. Put on one zero, their energies agreed within 0.13 meV per atom in nine of ten, but about one magnetic run in fifty ended in another state."}, "notes": ["A learned potential took the relaxation's first steps, and DFT finished it. No distortion of lower symmetry was looked for, except any that an order of spins or orbitals brings, so the crystal may be unstable against one.", "In our tests the cohesive energies of 22 transition metals missed by 0.4 eV per atom on average, and a compound carries its elements' errors in proportion.", "The states at the Fermi level are averaged over about 0.1 eV.", "The formation energy is relative to bcc Ba, fcc Au and O₂ molecules."], "structure": {"origin_choice": 2, "cell": {"a": 7.467, "c": 17.476}, "sites": [["Ba", "16f", 0.1562, 0.0044, 0.3049], ["Au", "4a", 0, 0.25, 0.125], ["O", "4b", 0, 0.25, 0.625]], "relaxed_in": "r²SCAN", "before_relaxation": {"source": "a calculated one from the Alexandria database", "space_group": "I4_1/a", "origin_choice": 2, "cell": {"a": 7.623, "c": 17.192}, "sites": [["Ba", "16f", 0.1526, 0.0038, 0.3031], ["Au", "4a", 0, 0.25, 0.125], ["O", "4b", 0, 0.25, 0.625]]}}, "values": {"formation_energy_eV_per_atom": -1.118, "cohesive_energy_eV_per_atom": 3.52, "band_gap_eV": 0.0, "states_at_fermi_level_per_eV_per_atom": 0.47, "unenhanced_sommerfeld_coefficient_mJ_per_K2_per_mol_of_atoms": 1.12, "density_g_per_cm3": 5.2, "volume_Å3_per_atom": 40.6, "magnetic_order": "antiferromagnetic", "kind_of_order_is_decided_in_this_method": true, "net_moment_μB_per_formula_unit": 0.0, "formation_energy_with_spin_orbit_eV_per_atom": -1.117, "band_gap_with_spin_orbit_eV": 0.0, "states_at_fermi_level_with_spin_orbit_per_eV_per_atom": 0.45, "dimensions_of_bonding": 3, "is_polar": false, "nearest_neighbours_Å": {"Ba–O": 2.54, "Ba–Au": 3.38}, "neighbours": {"Ba": "1 O at 2.54 Å and 2 Au at 3.38 and 3.82 Å", "Au": "8 Ba (4 at 3.38 and 4 at 3.82 Å) [triangular dodecahedron]", "O": "4 Ba at 2.54 Å [OBa₄ tetrahedron, angles 103 to 122°]"}, "shortest_distances_of_other_pairs_Å": {"Ba–Ba": 3.99}, "energy_above_hull_meV_per_atom": null}, "notes_on_the_results": {"notes": ["The energy above the hull has no value, since the competing phases weren't searched for spins that no one atom holds, which could lower them too. Nor were the elements, so the formation energy may be too low. The crystal's state without spin lies at least 99 meV per atom above the hull, by our list of measured and predicted phases in the same method, and perhaps much more. Another structure of this formula, one from Alexandria in space group P2_1/m, lies 71 meV per atom below the crystal's state without spin.", "The values with spin–orbit coupling rest on a further run, with no atom moved and the spins started along c. All the others leave it out. The coupling's change in the states at the Fermi level is only rough, above all near a band's edge, since its tetrahedra aren't corrected for the bands' curvature. The states vary steeply with energy near the Fermi level, so their average can be far from the density at that level itself.", "The spin density's absolute value adds up to 1.85 μB per formula unit, and the moments within atomic spheres, without their signs, to 0.10. Before it's relaxed, this state lies 4.6 meV per atom below the one without spin, and 4.6 on a finer k-mesh. Another pattern of the spins is too close in energy to rank, so the pattern is in doubt, and with it the bands near the Fermi level. DFT often gives a metal weak moments that the real one lacks, so this one's may not be real.", "The lowest ferrimagnetic state lies 2.4 meV per atom above this one, with the full k-points and before either is relaxed."]}, "run_times": {"relaxation_and_ground_state": ["The learned potential PET-MAD, first guess at the structure, which DFT may not use (12 atoms): 12 s on 4 vCPUs (AMD EPYC).", "r²SCAN single point, 3 runs (12 atoms): from 14 s (75 k-points, light settings) to 44 s (3×3×3 k-mesh, spin-polarised) on 4 vCPUs (Intel Xeon), summing to 96 s.", "r²SCAN relaxation, 2 runs (12 atoms): 28 s (200 k-points, 5 steps) and 48 s (75 k-points, spin-polarised, 7 steps) on 16 vCPUs (Intel Xeon).", "r²SCAN single point, 18 runs: from 12 s (12 atoms, 4×4×4 k-mesh, light settings) to 12 min (12 atoms, 256 k-points, spin-polarised) on 4 vCPUs (Intel Xeon), summing to 52 min.", "r²SCAN single point (24 atoms, 128 k-points, spin-polarised): 2.7 min on 16 vCPUs (Intel Xeon).", "r²SCAN single point (12 atoms, 512 k-points, spin-polarised): 28 min on 4 vCPUs (Intel Xeon).", "r²SCAN single point (12 atoms, 512 k-points, spin-polarised): 17 min on 16 vCPUs (Intel Xeon).", "r²SCAN relaxation (12 atoms, 75 k-points, spin-polarised, 6 steps): 8.6 min on 4 vCPUs (Intel Xeon).", "r²SCAN relaxation (12 atoms, 256 k-points, spin-polarised, 2 steps): 3.7 min on 16 vCPUs (Intel Xeon).", "r²SCAN single point with band energies (12 atoms, 256 k-points, bands at 84 k-points, spin-polarised): 11 min on 4 vCPUs (Intel Xeon).", "r²SCAN single point with density of states (12 atoms, 4×4×4 k-mesh, 8×8×8 k-mesh for the density of states, spin-polarised): 4.8 min on 4 vCPUs (Intel Xeon).", "r²SCAN+SOC single point with density of states (12 atoms, 4×4×4 k-mesh, 8×8×8 k-mesh for the density of states): 9.2 min on 16 vCPUs (Intel Xeon).", "Together these used 16 vCPU-hours."]}}